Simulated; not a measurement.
{"formula": "Nd3Si2S8Br", "space_group": "C2/c", "property": "effective masses", "method": {"name": "r²SCAN without spin–orbit coupling or phonons, as the bare bands' conductivity masses, averaged over each edge's carriers at 300 K", "program": "Our DFT code and BoltzTraP2 26.3.1", "known_error": "We have no test with 4f electrons in the core, and in our tests against HSE06 with spin–orbit coupling, r²SCAN's mean masses were 8% off for the electrons of 12 semiconductors and 13% off for the holes of nine, which were mostly too light."}, "notes": ["A carrier's mass is the harmonic mean over directions.", "The distance to the next band is the least at one k-point, among the states within 0.1 eV of the edge.", "Real 4f levels, which are left out, can lie within the gap, and then take the place of a band edge.", "Coordinates of k are in the reciprocal axes of the conventional cell.", "The remaining notes are on the crystal's structure and ground state.", "Nd is calculated as trivalent, with its 4f electrons held in the core, so their moment and levels are left out. Its PAW file is pslibrary's, regenerated with an added f projector that was set by agreement with VASP.", "The gap in r²SCAN is usually too narrow, but the 4f levels that are left out, above all Pr's and Tb's, can really lie inside a wide gap, and make the real one narrower still."], "values": {"electron_mass_mₑ": 1.7, "electron_masses_by_direction_mₑ": {"at 3° from c": 1.4, "along b": 1.7, "at 3° from the normal to the bc plane": 1.9}, "electron_density_of_states_mass_mₑ": 2.7, "effective_density_of_conduction_states_at_300_K_per_cm3": 1.1e+20, "conduction_bottom_at": "near k = (0.27, 0, 0.44)", "distance_to_the_next_conduction_band_eV": 0.0, "hole_mass_mₑ": 2.2, "hole_masses_by_direction_mₑ": {"at 2° from a": 1.2, "along b": 2.8, "at 2° from the normal to the ab plane": 5.0}, "hole_density_of_states_mass_mₑ": 3.8, "effective_density_of_valence_states_at_300_K_per_cm3": 1.8e+20, "valence_top_at": "Γ", "distance_to_the_next_valence_band_eV": 0.0}, "structure": {"cell": {"a": 15.751, "b": 7.724, "c": 10.954, "beta": 97.38}, "sites": [["Nd", "4e", 0, 0.1098, 0.25], ["Nd", "8f", 0.1959, 0.3782, 0.6844], ["Si", "8f", 0.1599, 0.0343, 0.0299], ["S", "8f", 0.0666, 0.1566, 0.5485], ["S", "8f", 0.1454, 0.2485, 0.1446], ["S", "8f", 0.1483, 0.0944, 0.8403], ["S", "8f", 0.2165, 0.4289, 0.4151], ["Br", "4e", 0, 0.5053, 0.25]], "relaxed_in": "r²SCAN", "starting_structure": "a measured one from the Crystallography Open Database"}, "ground_state": {"method": "r²SCAN", "program": "our DFT code", "energy_above_hull_meV_per_atom": 0, "magnetic_order_without_4f_moments": "none"}, "notes_on_the_results": {"notes": ["The conduction band comes within 0.02 eV of its bottom at Γ too."]}, "run_times": {"this_property": ["Our DFT code, r²SCAN single point with band energies, 6 runs (28 atoms, 18 k-points): from 16 s (bands at 37 k-points) to 51 s (bands at 320 k-points) on 16 vCPUs (AMD EPYC), summing to 3.7 min.", "Our DFT code, r²SCAN single point with band energies (28 atoms, 18 k-points, bands at 1 k-point): 16 s on 4 vCPUs (AMD EPYC).", "BoltzTraP2, band interpolation and Boltzmann transport (28 atoms, 11 bands, 507 irreducible k-points): 19 s on 4 vCPUs (Intel Xeon).", "Together these used 61 vCPU-minutes."]}}